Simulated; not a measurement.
{"material": "amorphous SiO₂/largely crystalline HfO₂ with an oxide layer of Mo", "family": "dipole layers between amorphous silica and largely crystalline hafnia", "design": {"dopant": "Mo", "codopant": null, "share": 50}, "added_cations_1e14_per_cm2": {"Mo": 7.26}, "method": "Learned potentials made this structure. NEP89 quenched the two films, and PET-MAD relaxed them, and then, with every mass set to 25 u, melted the middle of the stack at 5000 K, held it at 3200 K for 4.5 ps, cooled it to 1400 K in 9 ps and then to 100 K, and relaxed it. r²SCAN at 500 eV (PAW, Γ point, dipole correction) then relaxed it for up to 12 steps, towards 0.12 eV/Å. Atoms tagged 0 stayed where the potentials put them, and those tagged 2 moved as one body. The undoped stacks' and crystalline oxides' values were calculated beforehand in the DFT code, with the same PAW files. A threshold shift is the vacuum step of a blank, which is the same stack with a layer of HfO₂, less this stack's.", "check_against_measurements": "This method missed its check: for six elements, differences between mean shifts were 0.32 V off, where 0.25 was allowed and predicting no change gives 0.44. That supports a large change's direction, and not its size. The other quantities are unchecked. No measured shift was compared for Mo.", "limits": "There is no silicon channel, gate metal or fixed charge, and the layer was put at the interface by hand. The potentials have no explicit long-range electrostatics. PET-MAD's energies favour large dipoles more than r²SCAN's do, so it probably exaggerates differences between layers. The slab's free faces can set its gap. The melt's height is fixed by an assumed volume for each oxide, which the added thickness mostly repeats.", "note": "This is one small glass. Its step scatters from glass to glass by 0.6 to 1.2 V, depending on the layer, so only the mean of many is a prediction. A state's shares are as the DFT code divides it among the atoms, and another division would give other shares.", "zero_of_the_shifts": "The blank only adds HfO₂ to HfO₂, which should shift nothing, yet its vacuum step lies 0.26 ± 0.05 V from that of the stack with no layer, for an unknown cause. So the zero of these shifts is unsure by about that much, and those from the blank were mostly more negative than the measured ones. This layer's mean shift is negative from the blank and positive from the stack with no layer, so the calculation doesn't show which way it moves a threshold.", "threshold_shift_of_all_cells_V": {"mean": -0.252, "standard_error": 0.083, "cells": 124, "mean_from_the_stack_with_no_layer": 0.008}, "r2SCAN": {"vacuum_step_hafnia_less_silica_eV": -1.258, "slab_gap_eV": 2.151, "highest_filled_state_shares": {"O": 0.95, "Si": 0.0, "Hf": 0.04, "Mo": 0.0}, "lowest_empty_state_shares": {"O": 0.38, "Si": 0.01, "Hf": 0.0, "Mo": 0.61}, "threshold_shift_V": 0.51, "largest_force_left_eV_per_angstrom": 0.083, "dopants": {"Mo": {"effective_coordination_number": 3.95, "oxygen_bond_angstrom": 1.786, "share_of_its_oxygens_on_Si": 0.16, "share_of_its_oxygens_on_Hf": 0.5}}, "Si_O_Si_bridges": 45, "oxygens_on_one_Si": 6, "O_O_bonds": 0}, "structure_from_the_learned_potentials": {"cell_angstrom": [10.5, 10.5, 31.0], "elements": "O Si Si O Si Si O O O O O O O O Si Si O Si O O Si O Si O O O O O O O O O Si Si Si Si O Si O O O O O O O O O Si Si Si O O Si O Si Si Si O O Si O Si O O O O O O O O Si O O O O Hf O Hf Hf O O Hf O O Hf O O O O O O O O O Hf O O O O Hf Hf O Hf Hf Hf O O Hf O Hf O O Hf Hf Hf O Hf O Hf Hf O Hf O O O O O O O O O O O O Hf O O Hf O O Hf Hf O O Mo O Mo Mo O O Mo O O O O O O O O O O O O O O O Mo O O O O Mo Mo O O Mo", "tags": "00111101010010011110101010000111100000111001111110000100010111100000100121211221211121122222111212121221122221222221121211111112212111122221121211111111111111111111111111111111", "positions_angstrom": [[3.792, 8.636, 7.804], [7.759, 6.128, 6.071], [9.781, 1.099, 9.56], [5.5, 8.917, 12.803], [0.071, 8.678, 9.076], [2.105, 9.544, 11.16], [2.529, 9.743, 5.875], [3.985, 5.3, 9.968], [0.84, 8.974, 7.678], [9.679, 7.33, 9.164], [9.82, 1.981, 8.206], [0.315, 0.647, 6.186], [1.185, 8.597, 10.237], [5.934, 2.507, 5.78], [5.158, 8.145, 8.545], [7.456, 0.427, 11.379], [7.819, 3.572, 12.161], [3.154, 1.257, 9.198], [2.271, 2.212, 12.308], [5.305, 6.587, 8.163], [0.914, 1.382, 12.022], [7.894, 6.068, 7.682], [4.835, 5.249, 11.347], [7.062, 10.428, 5.735], [6.532, 2.956, 9.896], [6.581, 5.103, 5.623], [7.075, 1.338, 7.932], [5.059, 8.904, 5.497], [7.426, 7.683, 5.662], [5.094, 8.267, 10.169], [3.122, 8.619, 11.943], [6.282, 0.33, 10.261], [7.434, 4.1, 10.666], [0.003, 4.905, 6.21], [1.467, 10.311, 6.959], [2.9, 5.617, 6.004], [6.392, 8.9, 7.802], [5.436, 4.038, 6.088], [4.182, 3.923, 12.004], [4.598, 6.566, 12.216], [8.581, 1.317, 10.623], [0.161, 3.307, 6.056], [8.515, 2.015, 5.884], [6.388, 5.295, 10.964], [1.178, 10.309, 12.244], [0.571, 1.543, 10.43], [2.982, 2.733, 9.85], [7.17, 2.638, 13.347], [6.099, 1.548, 9.178], [7.073, 1.446, 6.314], [10.377, 5.223, 7.808], [4.625, 1.343, 8.512], [3.629, 8.592, 6.168], [8.649, 4.789, 9.808], [6.535, 8.962, 6.163], [9.963, 1.967, 6.586], [4.356, 5.309, 8.428], [1.592, 6.815, 13.267], [9.2, 5.596, 5.489], [2.793, 3.383, 11.323], [3.021, 0.097, 10.32], [4.596, 8.097, 11.715], [9.666, 10.007, 9.272], [1.372, 5.433, 5.536], [4.016, 4.548, 5.417], [2.956, 5.472, 7.629], [5.168, 4.098, 7.703], [2.117, 0.875, 8.033], [10.242, 1.962, 12.934], [3.246, 7.139, 5.596], [9.157, 5.873, 8.661], [6.835, 1.227, 12.628], [4.337, 7.541, 25.583], [1.2, 6.188, 20.693], [0.84, 10.355, 25.538], [4.68, 1.157, 18.423], [5.056, 9.826, 19.673], [0.839, 3.735, 24.048], [4.34, 8.987, 24.061], [7.098, 4.661, 16.564], [6.091, 5.15, 23.567], [5.45, 3.838, 15.963], [4.434, 1.195, 21.82], [0.886, 4.056, 22.044], [4.338, 3.734, 24.051], [7.366, 10.053, 14.762], [7.749, 9.046, 18.565], [6.091, 10.4, 23.577], [0.838, 5.101, 25.523], [7.836, 10.355, 25.538], [7.841, 5.102, 25.524], [2.589, 5.149, 23.568], [0.421, 9.069, 21.849], [6.518, 7.061, 20.747], [2.985, 0.027, 21.326], [7.836, 2.297, 25.579], [7.857, 4.233, 21.878], [7.836, 7.542, 25.582], [5.899, 3.2, 14.135], [6.088, 6.397, 25.153], [4.748, 7.843, 19.781], [4.337, 2.295, 25.582], [0.839, 8.989, 24.064], [9.29, 0.331, 21.54], [8.078, 7.185, 19.392], [2.589, 2.62, 23.766], [9.589, 7.874, 23.772], [7.839, 8.988, 24.062], [9.587, 10.401, 23.582], [5.898, 5.212, 21.406], [6.088, 7.874, 23.77], [2.588, 10.401, 23.579], [9.588, 6.396, 25.154], [9.587, 1.154, 25.162], [2.588, 6.397, 25.153], [7.768, 1.573, 21.773], [9.702, 5.027, 21.37], [0.839, 2.297, 25.578], [6.061, 0.166, 21.412], [6.088, 1.15, 25.16], [6.48, 0.715, 17.243], [6.55, 6.658, 16.443], [8.51, 5.12, 19.555], [3.816, 10.43, 17.017], [9.374, 7.0, 21.04], [4.352, 3.969, 21.999], [0.461, 1.797, 15.59], [9.588, 2.622, 23.768], [4.343, 10.353, 25.535], [8.419, 2.985, 18.1], [4.34, 5.101, 25.524], [4.436, 9.08, 21.918], [8.531, 6.495, 17.427], [0.932, 0.958, 21.171], [7.714, 2.899, 20.083], [9.589, 5.149, 23.566], [6.087, 2.622, 23.767], [7.837, 3.736, 24.049], [2.589, 7.875, 23.771], [10.293, 8.272, 19.064], [2.676, 4.85, 21.415], [2.588, 1.152, 25.161], [6.343, 1.411, 19.692], [0.839, 7.541, 25.582], [7.148, 8.862, 13.63], [5.5, 8.374, 15.786], [8.021, 0.223, 18.005], [9.073, 4.62, 17.564], [1.673, 4.574, 11.28], [4.9, 5.687, 15.873], [0.779, 5.461, 12.698], [0.743, 1.833, 18.231], [0.166, 4.73, 18.126], [0.833, 4.141, 14.002], [7.542, 7.346, 14.437], [7.86, 9.46, 21.796], [8.955, 0.746, 19.578], [2.271, 3.654, 19.822], [3.626, 7.763, 18.022], [2.641, 8.428, 15.393], [9.568, 4.216, 15.82], [6.112, 7.06, 18.343], [9.701, 5.928, 12.291], [8.0, 9.498, 12.041], [6.109, 4.04, 19.915], [9.934, 3.087, 20.34], [3.862, 8.712, 16.508], [4.052, 6.228, 20.816], [9.159, 0.144, 16.783], [2.933, 1.121, 19.592], [4.551, 2.775, 17.332], [1.086, 2.292, 19.79], [10.1, 2.839, 14.636], [2.414, 8.63, 20.214], [8.298, 2.378, 14.51], [0.748, 7.936, 20.46]]}, "structure_after_r2SCAN": {"cell_angstrom": [10.5, 10.5, 31.0], "elements": "O Si Si O Si Si O O O O O O O O Si Si O Si O O Si O Si O O O O O O O O O Si Si Si Si O Si O O O O O O O O O Si Si Si O O Si O Si Si Si O O Si O Si O O O O O O O O Si O O O O Hf O Hf Hf O O Hf O O Hf O O O O O O O O O Hf O O O O Hf Hf O Hf Hf Hf O O Hf O Hf O O Hf Hf Hf O Hf O Hf Hf O Hf O O O O O O O O O O O O Hf O O Hf O O Hf Hf O O Mo O Mo Mo O O Mo O O O O O O O O O O O O O O O Mo O O O O Mo Mo O O Mo", "tags": "00111101010010011110101010000111100000111001111110000100010111100000100121211221211121122222111212121221122221222221121211111112212111122221121211111111111111111111111111111111", "positions_angstrom": [[3.792, 8.636, 7.804], [7.759, 6.128, 6.071], [9.775, 1.121, 9.577], [5.512, 9.01, 12.805], [0.073, 8.693, 9.085], [2.114, 9.578, 11.169], [2.529, 9.743, 5.875], [3.979, 5.349, 9.965], [0.84, 8.974, 7.678], [9.684, 7.341, 9.15], [9.82, 1.981, 8.206], [0.315, 0.647, 6.186], [1.185, 8.628, 10.253], [5.934, 2.507, 5.78], [5.158, 8.145, 8.545], [7.42, 0.575, 11.432], [7.9, 3.703, 12.138], [3.153, 1.274, 9.191], [2.266, 2.296, 12.281], [5.305, 6.587, 8.163], [0.923, 1.431, 12.037], [7.894, 6.068, 7.682], [4.845, 5.305, 11.335], [7.062, 10.428, 5.735], [6.54, 2.993, 9.884], [6.581, 5.103, 5.623], [7.075, 1.338, 7.932], [5.059, 8.904, 5.497], [7.426, 7.683, 5.662], [5.124, 8.295, 10.166], [3.156, 8.659, 11.922], [6.265, 0.402, 10.306], [7.443, 4.146, 10.638], [0.003, 4.905, 6.21], [1.467, 10.311, 6.959], [2.9, 5.617, 6.004], [6.392, 8.9, 7.802], [5.436, 4.038, 6.088], [4.188, 3.97, 11.974], [4.647, 6.619, 12.222], [8.574, 1.38, 10.63], [0.161, 3.307, 6.056], [8.515, 2.015, 5.884], [6.388, 5.332, 10.915], [1.208, 10.361, 12.261], [0.56, 1.575, 10.448], [2.989, 2.762, 9.818], [7.189, 2.85, 13.344], [6.098, 1.576, 9.177], [7.073, 1.446, 6.314], [10.377, 5.223, 7.808], [4.625, 1.343, 8.512], [3.629, 8.592, 6.168], [8.671, 4.796, 9.795], [6.535, 8.962, 6.163], [9.963, 1.967, 6.586], [4.356, 5.309, 8.428], [1.67, 6.927, 13.17], [9.2, 5.596, 5.489], [2.802, 3.441, 11.278], [3.018, 0.135, 10.324], [4.644, 8.158, 11.725], [9.672, 10.027, 9.296], [1.372, 5.433, 5.536], [4.016, 4.548, 5.417], [2.956, 5.472, 7.629], [5.168, 4.098, 7.703], [2.117, 0.875, 8.033], [10.273, 2.003, 12.985], [3.246, 7.139, 5.596], [9.157, 5.873, 8.661], [6.777, 1.464, 12.618], [4.674, 8.046, 25.547], [1.519, 6.677, 20.638], [1.176, 10.86, 25.502], [4.997, 1.607, 18.433], [5.377, 10.31, 19.653], [1.176, 4.24, 24.012], [4.676, 9.492, 24.025], [7.268, 5.039, 16.525], [6.428, 5.655, 23.531], [5.598, 4.246, 15.936], [4.744, 1.663, 21.804], [1.221, 4.548, 21.999], [4.675, 4.24, 24.015], [7.357, 10.458, 14.779], [8.042, 9.509, 18.646], [6.428, 10.905, 23.541], [1.175, 5.606, 25.488], [8.173, 10.86, 25.502], [8.178, 5.607, 25.488], [2.926, 5.654, 23.532], [0.749, 9.557, 21.798], [6.843, 7.539, 20.695], [3.292, 0.5, 21.318], [8.173, 2.802, 25.543], [8.193, 4.738, 21.834], [8.173, 8.047, 25.546], [5.97, 3.547, 14.099], [6.424, 6.902, 25.118], [5.063, 8.331, 19.759], [4.673, 2.8, 25.546], [1.176, 9.494, 24.028], [9.636, 0.813, 21.509], [8.386, 7.607, 19.336], [2.926, 3.125, 23.73], [9.926, 8.379, 23.736], [8.175, 9.493, 24.026], [9.924, 10.906, 23.546], [6.221, 5.705, 21.377], [6.424, 8.379, 23.735], [2.925, 10.906, 23.543], [9.924, 6.901, 25.118], [9.924, 1.658, 25.127], [2.925, 6.902, 25.118], [8.127, 2.068, 21.732], [10.041, 5.528, 21.321], [1.175, 2.802, 25.542], [6.394, 0.673, 21.393], [6.425, 1.655, 25.124], [6.804, 1.167, 17.261], [6.741, 7.023, 16.419], [8.913, 5.573, 19.493], [4.166, 10.875, 16.969], [9.69, 7.495, 20.976], [4.678, 4.458, 21.951], [0.505, 2.131, 15.633], [9.924, 3.127, 23.732], [4.679, 10.858, 25.499], [8.7, 3.428, 18.05], [4.676, 5.606, 25.488], [4.767, 9.562, 21.884], [8.756, 6.891, 17.352], [1.262, 1.468, 21.159], [8.053, 3.4, 20.041], [9.926, 5.654, 23.53], [6.423, 3.126, 23.731], [8.174, 4.241, 24.013], [2.926, 8.38, 23.735], [10.643, 8.76, 18.978], [3.009, 5.345, 21.374], [2.925, 1.657, 25.125], [6.63, 1.94, 19.702], [1.175, 8.046, 25.546], [7.092, 9.145, 13.794], [5.653, 8.72, 15.604], [8.343, 0.645, 18.0], [9.319, 5.04, 17.424], [1.706, 4.655, 11.181], [5.053, 6.094, 15.899], [0.818, 5.627, 12.536], [1.09, 2.29, 18.201], [0.452, 5.154, 17.83], [0.814, 4.296, 13.819], [7.752, 7.702, 14.567], [8.192, 9.962, 21.774], [9.284, 1.235, 19.529], [2.592, 4.169, 19.757], [3.908, 8.239, 17.991], [2.738, 8.959, 15.476], [9.635, 4.547, 15.654], [6.394, 7.556, 18.295], [9.776, 6.171, 12.097], [7.943, 9.703, 12.181], [6.478, 4.59, 19.857], [10.278, 3.572, 20.282], [4.075, 9.168, 16.468], [4.375, 6.727, 20.792], [9.42, 0.424, 16.741], [3.249, 1.612, 19.588], [4.785, 3.219, 17.368], [1.432, 2.786, 19.752], [10.114, 3.053, 14.59], [2.732, 9.134, 20.173], [8.311, 2.574, 14.512], [1.066, 8.428, 20.393]]}, "run_times": ["melt and quench of 2 cells with the learned potential PET-MAD, 64 runs (176 atoms): 2,245 to 7,920 s each on 4 vCPUs (AMD EPYC, Intel Xeon).", "r²SCAN relaxation, 128 runs (176 atoms): 134 to 1,519 s each on 16 vCPUs (AMD EPYC, Intel Xeon).", "HSE06 single point, 4 runs (176 atoms): 613 to 1,022 s each on 16 vCPUs (AMD EPYC, Intel Xeon)."]}